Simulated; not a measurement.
{"kind": "the pinning of a ferroelectric domain wall by a point defect", "material": "HfO₂", "phase": "the polar orthorhombic phase (Pca2₁), with its long axis a, its polar and spacer layers of oxygen stacked along b, and its polar axis c. Its non-polar parent is taken as the cubic fluorite", "condition": "on its own relaxed lattice", "wall": "180° wall on (010), with the tetragonal pattern reversed and the polar layers in register, which is locally Pbca", "domains": "B is A under the operation (a,b,−c) about a cation's site of the cubic fluorite. The tetragonal pattern is the oxygen columns' alternating shift along a.", "route": "As the wall moves, the threefold oxygens pass through the cations' plane, into the next tetrahedron along c. A layer that is half switched shears towards the monoclinic phase, and isn't counted as a form of this wall.", "defect": "a vacancy of O, with a charge of +1", "site": "at (0.25, 0.75, 0.25) of the non-polar parent's cell. The oxygen's site has 3 cation neighbours in A and 3 in B", "method": "Plane-wave PAW DFT at 0 K, with no applied field and no zero-point energy, in our DFT code, whose builds are named with the runs below. The main method is r²SCAN+rVV10, on whose forces the structures were relaxed. The periodic cell has 168 sites and two walls, and is 35 Å long. Its vectors are held at the clean cell's, midway through a step. The defect repeats every 7.3 Å along the wall, one to 53 Å², and every energy is for that area. A uniform background balances its charge, with no correction. Its images make a charged sheet, whose field can attract a wall that is more polarisable than a domain. One wall was put at 4 places, 5.0 Å apart. At each, the defect began on its own site, wherever the switching had carried that, and its diffusion wasn't searched. Deep in a domain the defect lies 12.5 Å or more from either wall. Each time DFT relaxed it, the learned potential PET-MAD then relaxed 11 shaken copies, and DFT tried the lowest other forms that it found, and those from the wall's other places, if any. PET-MAD also relaxed up to 22 starts each time with one nearby oxygen moved by about 1 Å. DFT tried up to three low forms from those, and any like forms from the other places, short of a hop, which lowered none of the structures. Switching carries the defect along, and a wall that leaves it behind wasn't calculated. A wall's stated distance leaves out any slide or lean of under a fifth of a step. At its lowest place, the host's moves and any empty site count from a clean cell whose wall lies only about there, which can shift them by 0.1 Å or more. A climbing elastic band joins each place to the next. It began on the clean wall's path, and on another too where PET-MAD found a lower one from other orders of the moving rows. The values in r²SCAN, PBEsol, LDA and HSE06 are single points on the main method's structures, stretched to each one's own lattice, which tend to agree better than separate relaxations would. Our DFT code's energies are on a shifted 2×2×1 k-mesh, at a cutoff of 540 eV (510 in HSE06). Its search for lower electronic states was on for each of those points, and the defect's were spin-polarised.", "numerical_checks": "For 55 cases in AlN, GaN and ZnO, a cell of 1.5 or 2 times the area, with longer columns, changed 54 bindings by 0.012 eV on average (7% of their mean size, and 0.15 eV at most, though some under 0.04 eV rose by half or more), and one by 0.22 eV, or 46% (GaN's N vacancy with a charge of +3, which took another form in the wider cell). But the barrier through the defect, less the clean wall's, fell in 46 of the 47 that have one, on average by about 100% of its mean size, and in nine enough to change its sign. For three defects in PbTiO₃, at 2.25 times the area, those two changes were 27% and 87%. For six at HfO₂'s Pbca wall, at twice the area, they were 7% and 104%, and for a charged vacancy the second changed sign. At another of HfO₂'s (010) walls three bindings fell by 8 to 38%, most for a charged vacancy that had held the wall partway through a step. So barriers, and such bindings, hold only for the cell that is named. Other walls of fluorites, and the niobates, hadn't been compared so. In 16 cases VASP's bindings on the same structures differed by 4% on average. Three times as many shaken copies changed none of 15 defects in AlN, HfO₂ and PbTiO₃ by over 1 meV, but shakes can miss a lower form altogether. Only fluorites can have had such starts, and the method says if they did. ", "series": ["The 180° wall on (010), with the tetragonal pattern reversed and the polar layers in register, which is locally Pbca, moving so that the threefold oxygens pass through the cations' plane, into the next tetrahedron along c, in HfO₂, on its own relaxed lattice, with a defect at (0.25, 0.75, 0.25) of the non-polar parent's cell, in a supercell of 168 sites, changing the defect", "The 180° wall on (010), with the tetragonal pattern reversed and the polar layers in register, which is locally Pbca, moving so that the threefold oxygens pass through the cations' plane, into the next tetrahedron along c, with a vacancy of O, with a charge of +1, at (0.25, 0.75, 0.25) of the non-polar parent's cell, in a supercell of 168 sites, changing the crystal"], "lab_check": "No measured wall energy, barrier or binding energy was found for HfO₂ or ZrO₂, so these values are unchecked. Of the first twelve 180° walls calculated in Hf₀.₅Zr₀.₅O₂, the main method's lowest is the one that is locally Pbca, which is the one that has been imaged (PMC8814215). That is a weak test, since earlier calculations agree. A preprint's line scans find more La at two of HfO₂'s walls than in the domains (arXiv:2603.15041), and our mark, set beforehand, was that La paired with a vacancy binds by over 0.05 eV at more than half of the walls. It does so at four of the six that were calculated, one of them by only 0.07 eV, and the other two give no binding, since the vacancy hops. That too is weak, as it tests only a sign, and our rule for telling a hop was settled after those runs.", "frame": "The wall lies in the xy plane, with the domain A above it and B below, and a step moves it upwards, so that B grows. From the non-polar parent, A's cations are shifted against its anions towards +x, and B's towards −x, and at a 90° wall both towards +z as well. A row is a line of atoms along x.", "meanings": "The binding energy is how far the lowest of the wall's places lies below the defect deep in the domain that it prefers. It's about zero or negative for a defect that repels the wall. It's counted from the named site, and another may be far lower even in a domain. The highest climb is the largest rise from any place to a later one as the wall passes, where steps beyond those calculated are taken to have the clean barrier.", "binding_energy_eV": {"r²SCAN+rVV10": 0.0, "r²SCAN": 0.0, "PBEsol": 0.002, "LDA": 0.002, "HSE06": 0.0}, "energy_deep_in_B_less_that_deep_in_A_eV": {"r²SCAN+rVV10": 0.001, "r²SCAN": 0.001, "PBEsol": 0.0, "LDA": 0.0, "HSE06": 0.001}, "clean_wall's_barrier_eV": {"r²SCAN+rVV10": 0.826, "r²SCAN": 0.856, "PBEsol": 0.806, "LDA": 0.84, "HSE06": 0.93}, "barrier_of_the_step_through_the_defect_upwards_and_downwards_eV": {"r²SCAN+rVV10": [0.88, 0.787], "r²SCAN": [0.917, 0.821], "PBEsol": [0.861, 0.771], "LDA": [0.881, 0.793], "HSE06": [0.992, 0.896]}, "highest_climb_to_pass_the_defect_upwards_and_downwards_eV": {"r²SCAN+rVV10": [0.976, 0.975], "r²SCAN": [1.013, 1.012], "PBEsol": [0.943, 0.942], "LDA": [0.969, 0.967], "HSE06": [1.087, 1.086]}, "agreement": "Every method puts the defect's binding energy to the wall within 0.02 of zero. Every method puts the barrier of the step through the defect, as the mean of its two directions, less the clean wall's within 0.02 of zero. The methods agree on the sign of the highest climb to pass the defect, in the harder direction, less the clean wall's barrier, and span 18% of the largest value.", "as_the_wall_passes": {"states": ["defect deep in A", "wall 7.5 Å below the defect", "top of band 1", "wall 2.5 Å below the defect", "top of band 2", "wall 2.5 Å above the defect", "top of band 3", "wall 7.5 Å above the defect", "defect deep in B"], "energies_eV": {"r²SCAN+rVV10": [0.0, 0.0, 0.911, 0.002, 0.881, 0.095, 0.976, 0.011, 0.001], "r²SCAN": [0.0, 0.0, 0.944, 0.0, 0.917, 0.096, 1.013, 0.012, 0.001], "PBEsol": [0.0, 0.0, 0.891, -0.002, 0.859, 0.088, 0.942, 0.01, 0.0], "LDA": [0.0, 0.0, 0.923, -0.002, 0.879, 0.086, 0.967, 0.009, 0.0], "HSE06": [0.0, 0.0, 1.02, 0.001, 0.993, 0.096, 1.087, 0.012, 0.001]}}, "in_r²SCAN+rVV10": {"clean_wall_energy_mJ_per_m2": -39, "single_domain": {"lattice_Å": {"a": 5.231, "b": 5.018, "c": 5.043}, "change_of_polarisation_as_the_wall_passes_by_Berry_phases_µC_per_cm2": 136.1}, "deep_in_A": {"a vacancy of O": {"distances_of_the_nearest_counter_ions_from_the_empty_site_Å": [2.14, 2.22, 2.23, 3.24]}, "furthest_move_of_a_host_atom": "O, by 0.17 Å"}, "deep_in_B": {"a vacancy of O": {"distances_of_the_nearest_counter_ions_from_the_empty_site_Å": [2.14, 2.21, 2.23, 3.23]}, "furthest_move_of_a_host_atom": "O, by 0.17 Å"}, "at_the_lowest_of_the_wall's_places": {"a vacancy of O": {"distances_of_the_nearest_counter_ions_from_the_empty_site_Å": [2.14, 2.22, 2.23, 3.25]}, "furthest_move_of_a_host_atom": "O, by 0.17 Å"}}, "from_the_last_filled_level_to_the_first_empty_one_on_the_k-mesh_deep_in_A_deep_in_B_and_at_the_lowest_place_eV": {"about": "The charged sheet bends the bands across this cell, which can narrow these by 1 eV or more, and in a squat cell its images can widen them. So they're neither the crystal's gap nor a lone defect's level.", "r²SCAN+rVV10": [1.47, 1.47, 1.47], "HSE06": [2.06, 2.06, 2.06], "with_the_walls_and_no_defect": {"r²SCAN+rVV10": 5.1, "HSE06": 6.25}}, "structure_in_r²SCAN+rVV10": {"about": "The atoms within 3.9 Å of the defect at the lowest of the wall's places, in Å from it.", "atoms": ["Hf -0.730 0.896 -1.797", "Hf 1.901 0.533 1.018", "Hf -0.739 -1.849 1.010", "O 0.565 -0.722 2.180", "O 0.034 2.509 -0.680", "O 0.010 -2.570 -0.706", "O 0.554 1.863 1.925", "O 0.542 -0.660 -2.605", "O -2.468 -1.220 -0.033", "O 2.514 -1.215 -0.006", "O -2.505 1.392 -0.715", "O 2.546 1.390 -0.701", "O -1.953 -0.556 2.340", "Hf 1.826 -2.076 -1.706", "O -1.979 -0.533 -2.679", "Hf -3.211 0.505 0.976", "O -1.972 2.082 1.937", "Hf -0.711 0.848 3.316", "Hf -0.694 3.453 0.980", "O 0.566 1.940 -3.093"]}, "run_times": ["r²SCAN+rVV10 relaxation of the unit cell in our DFT code, with starts or steps proposed by the learned potential PET-MAD, and its Berry phases (12 atoms): 73 s on 8 vCPUs (AMD EPYC).", "r²SCAN+rVV10 relaxations and elastic bands of a clean wall in our DFT code, with starts or steps proposed by the learned potential PET-MAD (84 atoms): 2,595 s on 8 vCPUs (AMD EPYC).", "r²SCAN+rVV10 single points in our DFT code, with a search for lower electronic states (84 atoms): 558 s on 8 vCPUs (AMD EPYC).", "r²SCAN+rVV10 relaxations and elastic bands of the clean wall in the defect's cell, in our DFT code, with starts or steps proposed by the learned potential PET-MAD (168 atoms): 1,667 s on 60 vCPUs (Intel Xeon).", "r²SCAN+rVV10 relaxations of the defect with the wall at one place, in our DFT code, with starts or steps proposed by the learned potential PET-MAD, 6 runs (167 atoms): 281 to 482 s each on 32 vCPUs (AMD EPYC, Intel Xeon).", "r²SCAN+rVV10 relaxations in our DFT code, where the defect's forms at the wall's places differed, from each other's: 5 s on 32 vCPUs (AMD EPYC).", "a search by the learned potential PET-MAD for forms of the defect with one anion moved far, and r²SCAN+rVV10 relaxations in our DFT code of any low ones, 6 runs: 186 to 489 s each on 32 vCPUs (AMD EPYC, Intel Xeon).", "r²SCAN+rVV10 elastic bands of one step of the wall, in our DFT code, with starts or steps proposed by the learned potential PET-MAD, 3 runs (167 atoms): 1,515 to 2,894 s each on 32 vCPUs (AMD EPYC, Intel Xeon).", "r²SCAN+rVV10 single points in our DFT code, with a search for lower electronic states, 2 runs (167 to 168 atoms): 377 to 2,835 s each on 32 vCPUs (AMD EPYC, Intel Xeon).", "r²SCAN relaxation of the unit cell in our DFT code, with starts or steps proposed by the learned potential PET-MAD, and its Berry phases (12 atoms): 61 s on 8 vCPUs (AMD EPYC).", "r²SCAN single points in our DFT code, with a search for lower electronic states, 2 runs (167 to 168 atoms): 369 to 1,603 s each on 32 vCPUs (AMD EPYC).", "PBEsol relaxation of the unit cell in our DFT code, with starts or steps proposed by the learned potential PET-MAD, and its Berry phases (12 atoms): 63 s on 8 vCPUs (AMD EPYC).", "PBEsol single points in our DFT code, with a search for lower electronic states, 2 runs (167 to 168 atoms): 87 to 1,159 s each on 32 vCPUs (AMD EPYC, Intel Xeon).", "LDA relaxation of the unit cell in our DFT code, with starts or steps proposed by the learned potential PET-MAD, and its Berry phases (12 atoms): 55 s on 8 vCPUs (AMD EPYC).", "LDA single points in our DFT code, with a search for lower electronic states, 2 runs (167 to 168 atoms): 81 to 1,088 s each on 32 vCPUs (AMD EPYC).", "HSE06 relaxation of the unit cell in our DFT code, with starts or steps proposed by the learned potential PET-MAD (12 atoms): 63 s on 8 vCPUs (AMD EPYC).", "HSE06 single points in our DFT code, with a search for lower electronic states, 2 runs (167 to 168 atoms): 3,488 to 6,624 s each on 60 vCPUs (AMD EPYC, Intel Xeon)."]}